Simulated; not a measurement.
{"material": "amorphous SiO₂/largely crystalline HfO₂ with an oxide layer of 75% Sn and 25% Tm", "family": "dipole layers between amorphous silica and largely crystalline hafnia", "design": {"dopant": "Sn", "codopant": "Tm", "share": 25}, "added_cations_1e14_per_cm2": {"Sn": 5.44, "Tm": 1.81}, "method": "Learned potentials made this structure. NEP89 quenched the two films, and PET-MAD relaxed them, and then, with every mass set to 25 u, melted the middle of the stack at 5000 K, held it at 3200 K for 4.5 ps, cooled it to 1400 K in 9 ps and then to 100 K, and relaxed it. r²SCAN in our DFT code at 500 eV (PAW, Γ point, dipole correction) then relaxed it for up to 12 steps, towards 0.12 eV/Å. Atoms tagged 0 stayed where the potentials put them, and those tagged 2 moved as one body. The undoped stacks' and crystalline oxides' values were calculated beforehand in our DFT code, with the same PAW files. A threshold shift is the vacuum step of a blank, which is the same stack with a layer of HfO₂, less this stack's. The learned potential is poor for open 4f shells, so it melted Lu in place of Tm, and only the DFT relaxation tells the two apart. There Tm is trivalent, with its 4f electrons held in the core, so their levels are left out of the gap.", "check_against_measurements": "This method missed its check: for six elements, differences between mean shifts were 0.32 V off, where 0.25 was allowed and predicting no change gives 0.44. That supports a large change's direction, and not its size. The other quantities are unchecked. No measured shift was compared for Sn. No measured shift was compared for Tm.", "limits": "There is no silicon channel, gate metal or fixed charge, and the layer was put at the interface by hand. The potentials have no explicit long-range electrostatics. PET-MAD's energies favour large dipoles more than r²SCAN's do, so it probably exaggerates differences between layers. The slab's free faces can set its gap. The melt's height is fixed by an assumed volume for each oxide, which the added thickness mostly repeats.", "note": "This is one small glass. Its step scatters from glass to glass by 0.6 to 1.2 V, depending on the layer, so only the mean of many is a prediction. A state's shares are as our DFT code divides it among the atoms, and another division would give other shares.", "caution": "Some of these results are doubtful; see the notes after them.", "zero_of_the_shifts": "The blank only adds HfO₂ to HfO₂, which should shift nothing, yet its vacuum step lies 0.26 ± 0.05 V from that of the stack with no layer, for an unknown cause. So the zero of these shifts is unsure by about that much, and those from the blank were mostly more negative than the measured ones. This layer's mean shift is negative from the blank and positive from the stack with no layer, so the calculation doesn't show which way it moves a threshold.", "threshold_shift_of_all_cells_V": {"mean": -0.07, "standard_error": 0.075, "cells": 117, "mean_from_the_stack_with_no_layer": 0.19}, "left_out_of_the_mean_because": "the gap was under 0.2 eV", "r2SCAN": {"vacuum_step_hafnia_less_silica_eV": -1.715, "slab_gap_eV": 0.009, "highest_filled_state_shares": {"Si": 0.01, "O": 0.83, "Hf": 0.03, "Sn": 0.12, "Tm": 0.0}, "lowest_empty_state_shares": {"Si": 0.01, "O": 0.75, "Hf": 0.02, "Sn": 0.22, "Tm": 0.0}, "threshold_shift_V": 0.207, "largest_force_left_eV_per_angstrom": 0.057, "dopants": {"Sn": {"effective_coordination_number": 4.67, "oxygen_bond_angstrom": 2.021, "share_of_its_oxygens_on_Si": 0.22, "share_of_its_oxygens_on_Hf": 0.7}, "Tm": {"effective_coordination_number": 4.81, "oxygen_bond_angstrom": 2.189, "share_of_its_oxygens_on_Si": 0.6, "share_of_its_oxygens_on_Hf": 0.6}}, "Si_O_Si_bridges": 43, "oxygens_on_one_Si": 11, "O_O_bonds": 0}, "structure_from_the_learned_potentials": {"cell_angstrom": [10.5, 10.5, 29.0], "elements": "Si O O O O O O Si O Si O O Si O Si Si O O O O O O O Si O Si Si Si O Si O O Si O Si O O O Si Si O O O O O O Si Si O O O O O O Si Si O O O O O Si Si O O O O Si O Si O Si O Hf Hf O Hf Hf Hf O O Hf Hf O O Hf Hf O Hf O O O O O O O Hf O Hf Hf O O O Hf O O O O O O Hf O O Hf O O O Hf O O O Hf O O O Hf O Hf O O O O O O O Hf Hf O Hf Hf O O O O O O O O O Sn Sn Sn Sn O O O Tm Sn O O O Sn Tm O O O O", "tags": "00010101010100010110011010101001110000010110100111100011001011001011111012222121222122121121212221111221221122111111122222211221112121211221211111111111111111111111111", "positions_angstrom": [[4.192, 7.309, 6.187], [10.113, 2.678, 6.863], [5.676, 0.878, 5.065], [4.199, 0.155, 15.334], [7.445, 2.252, 6.571], [1.782, 1.72, 10.758], [2.158, 2.069, 6.342], [4.078, 9.348, 11.17], [2.629, 6.923, 5.96], [3.27, 4.666, 13.64], [1.363, 6.406, 8.288], [1.761, 6.918, 11.003], [7.486, 5.762, 8.522], [6.693, 7.176, 8.409], [5.198, 10.013, 5.884], [9.22, 0.172, 9.404], [8.448, 8.192, 6.321], [7.64, 5.313, 10.022], [0.349, 0.173, 9.158], [10.499, 6.681, 5.92], [5.989, 3.708, 5.198], [3.703, 3.634, 10.173], [10.224, 8.107, 9.979], [3.377, 1.341, 7.138], [0.497, 8.825, 12.283], [1.363, 6.176, 6.66], [1.843, 0.458, 9.752], [5.959, 2.256, 5.948], [5.093, 10.417, 11.768], [1.162, 3.162, 7.024], [6.44, 9.789, 6.906], [3.761, 5.322, 12.222], [0.654, 6.776, 9.79], [8.986, 10.182, 10.935], [8.837, 1.728, 7.168], [5.156, 6.067, 5.828], [8.263, 9.516, 8.724], [6.666, 4.734, 7.568], [5.213, 7.354, 9.026], [8.835, 5.633, 11.082], [4.788, 8.552, 5.281], [9.658, 7.383, 14.837], [4.889, 5.946, 9.839], [4.737, 2.256, 7.048], [3.358, 8.469, 12.344], [1.644, 3.34, 8.579], [6.424, 5.077, 5.974], [0.693, 7.748, 15.115], [7.55, 2.03, 11.15], [7.091, 2.511, 13.501], [8.546, 4.409, 12.152], [8.926, 6.031, 7.838], [8.643, 1.626, 8.776], [3.774, 10.405, 6.554], [7.268, 3.311, 12.043], [4.59, 4.768, 10.949], [4.245, 7.67, 7.785], [7.83, 5.786, 5.473], [5.009, 8.516, 10.104], [1.404, 4.589, 6.337], [8.769, 7.101, 11.74], [9.521, 8.615, 11.545], [8.938, 6.659, 6.328], [8.978, 0.225, 6.556], [1.346, 4.067, 11.266], [2.813, 1.052, 8.635], [10.174, 5.531, 10.189], [2.121, 3.232, 10.155], [1.57, 1.821, 15.468], [1.844, 7.881, 12.337], [2.678, 9.749, 10.375], [8.029, 9.513, 7.114], [6.967, 0.008, 14.498], [9.657, 1.541, 23.508], [4.409, 9.374, 22.407], [0.91, 7.935, 23.931], [6.158, 1.539, 23.508], [8.062, 3.214, 18.262], [9.657, 6.79, 23.507], [9.305, 0.722, 15.402], [2.659, 8.258, 22.114], [7.907, 9.377, 22.41], [2.659, 6.787, 23.504], [4.302, 4.352, 20.325], [0.905, 5.495, 23.874], [0.908, 4.124, 22.405], [9.62, 5.82, 19.848], [7.903, 5.497, 23.88], [2.576, 0.583, 19.674], [0.897, 9.598, 20.232], [7.909, 2.689, 23.934], [4.569, 6.944, 20.367], [6.158, 3.01, 22.119], [1.731, 7.386, 13.915], [7.909, 7.939, 23.935], [4.408, 7.936, 23.933], [7.907, 4.127, 22.408], [1.365, 7.289, 16.518], [7.978, 8.333, 18.549], [6.168, 0.581, 19.832], [8.013, 9.626, 20.243], [2.658, 3.007, 22.113], [4.406, 2.686, 23.933], [4.707, 8.19, 18.776], [7.903, 0.248, 23.883], [9.646, 0.288, 21.923], [6.243, 3.96, 18.467], [4.581, 8.342, 16.693], [0.911, 2.686, 23.932], [2.654, 0.283, 21.922], [2.782, 5.893, 19.818], [6.15, 9.682, 18.421], [0.863, 1.657, 20.188], [4.18, 3.515, 18.297], [4.606, 1.689, 19.481], [7.934, 6.906, 20.129], [1.822, 10.177, 17.924], [0.909, 9.374, 22.406], [9.657, 8.262, 22.119], [6.153, 0.287, 21.923], [0.905, 0.245, 23.875], [4.408, 4.125, 22.406], [2.655, 5.533, 21.921], [2.263, 4.651, 18.17], [9.601, 7.18, 18.226], [6.158, 6.787, 23.507], [6.152, 5.536, 21.921], [6.144, 5.619, 19.764], [2.53, 2.154, 18.35], [2.776, 7.644, 18.6], [4.409, 0.244, 23.878], [7.571, 8.775, 16.417], [6.159, 8.26, 22.119], [4.283, 9.722, 20.19], [9.646, 5.537, 21.922], [8.807, 9.224, 14.859], [9.724, 0.464, 19.761], [9.658, 3.012, 22.119], [2.658, 1.538, 23.506], [0.839, 8.276, 18.461], [4.408, 5.494, 23.877], [0.43, 9.39, 15.367], [7.943, 4.379, 20.255], [0.939, 4.433, 20.374], [4.431, 3.081, 16.442], [3.658, 3.044, 13.558], [10.1, 1.809, 17.974], [1.655, 4.645, 13.914], [8.2, 3.426, 16.316], [0.512, 0.576, 16.551], [0.565, 3.254, 12.953], [7.62, 1.873, 15.32], [0.897, 3.246, 18.761], [9.728, 4.377, 18.395], [6.381, 7.11, 18.345], [6.621, 1.207, 16.919], [3.416, 6.535, 16.452], [3.516, 1.947, 15.172], [8.505, 9.177, 12.903], [7.926, 1.606, 19.561], [3.961, 5.474, 14.829], [5.831, 9.92, 16.214], [7.064, 0.321, 12.272], [0.897, 6.891, 19.975], [5.934, 4.117, 11.598], [9.708, 9.716, 18.142], [4.374, 5.675, 18.199]]}, "structure_after_r2SCAN": {"cell_angstrom": [10.5, 10.5, 29.0], "elements": "Si O O O O O O Si O Si O O Si O Si Si O O O O O O O Si O Si Si Si O Si O O Si O Si O O O Si Si O O O O O O Si Si O O O O O O Si Si O O O O O Si Si O O O O Si O Si O Si O Hf Hf O Hf Hf Hf O O Hf Hf O O Hf Hf O Hf O O O O O O O Hf O Hf Hf O O O Hf O O O O O O Hf O O Hf O O O Hf O O O Hf O O O Hf O Hf O O O O O O O Hf Hf O Hf Hf O O O O O O O O O Sn Sn Sn Sn O O O Tm Sn O O O Sn Tm O O O O", "tags": "00010101010100010110011010101001110000010110100111100011001011001011111012222121222122121121212221111221221122111111122222211221112121211221211111111111111111111111111", "positions_angstrom": [[4.192, 7.309, 6.187], [10.113, 2.678, 6.863], [5.676, 0.878, 5.065], [4.29, 0.179, 15.268], [7.445, 2.252, 6.571], [1.752, 1.693, 10.747], [2.158, 2.069, 6.342], [4.095, 9.376, 11.125], [2.629, 6.923, 5.96], [3.28, 4.649, 13.579], [1.363, 6.406, 8.288], [1.786, 6.911, 10.978], [7.486, 5.762, 8.522], [6.693, 7.176, 8.409], [5.198, 10.013, 5.884], [9.232, 0.175, 9.37], [8.448, 8.192, 6.321], [7.655, 5.318, 10.029], [0.356, 0.157, 9.105], [10.499, 6.681, 5.92], [5.989, 3.708, 5.198], [3.725, 3.599, 10.177], [10.258, 8.113, 9.956], [3.377, 1.341, 7.138], [0.536, 8.838, 12.251], [1.363, 6.176, 6.66], [1.832, 0.433, 9.721], [5.959, 2.256, 5.948], [5.076, 10.484, 11.711], [1.162, 3.162, 7.024], [6.44, 9.789, 6.906], [3.744, 5.32, 12.178], [0.673, 6.774, 9.765], [9.036, 10.201, 10.912], [8.837, 1.728, 7.168], [5.156, 6.067, 5.828], [8.263, 9.516, 8.724], [6.666, 4.734, 7.568], [5.213, 7.354, 9.026], [8.864, 5.643, 11.056], [4.788, 8.552, 5.281], [9.767, 7.441, 14.826], [4.883, 5.942, 9.827], [4.737, 2.256, 7.048], [3.399, 8.497, 12.312], [1.644, 3.34, 8.579], [6.424, 5.077, 5.974], [0.8, 7.828, 15.053], [7.602, 2.074, 11.169], [7.089, 2.622, 13.529], [8.625, 4.41, 12.145], [8.926, 6.031, 7.838], [8.643, 1.626, 8.776], [3.774, 10.405, 6.554], [7.292, 3.35, 12.058], [4.607, 4.764, 10.922], [4.245, 7.67, 7.785], [7.83, 5.786, 5.473], [5.043, 8.521, 10.108], [1.404, 4.589, 6.337], [8.803, 7.11, 11.706], [9.558, 8.623, 11.503], [8.938, 6.659, 6.328], [8.978, 0.225, 6.556], [1.4, 4.049, 11.254], [2.813, 1.052, 8.635], [10.212, 5.519, 10.187], [2.156, 3.174, 10.117], [1.626, 1.906, 15.412], [1.888, 7.9, 12.285], [2.68, 9.73, 10.34], [8.029, 9.513, 7.114], [7.05, 0.056, 14.432], [9.917, 1.63, 23.366], [4.669, 9.463, 22.265], [1.17, 8.024, 23.789], [6.418, 1.628, 23.366], [8.377, 3.324, 18.18], [9.917, 6.879, 23.365], [9.391, 0.796, 15.31], [2.919, 8.347, 21.972], [8.166, 9.466, 22.268], [2.918, 6.876, 23.362], [4.541, 4.423, 20.151], [1.164, 5.584, 23.732], [1.168, 4.213, 22.263], [9.88, 5.948, 19.719], [8.163, 5.586, 23.738], [2.826, 0.688, 19.547], [1.136, 9.71, 20.094], [8.169, 2.778, 23.792], [4.812, 6.985, 20.235], [6.418, 3.099, 21.977], [1.809, 7.379, 13.858], [8.169, 8.028, 23.793], [4.667, 8.025, 23.791], [8.166, 4.216, 22.266], [1.516, 7.431, 16.448], [8.216, 8.463, 18.396], [6.421, 0.667, 19.69], [8.292, 9.734, 20.084], [2.918, 3.096, 21.971], [4.666, 2.775, 23.791], [4.936, 8.25, 18.705], [8.163, 0.337, 23.741], [9.906, 0.377, 21.781], [6.498, 3.964, 18.364], [4.82, 8.366, 16.606], [1.17, 2.775, 23.79], [2.913, 0.372, 21.78], [3.008, 5.966, 19.723], [6.387, 9.703, 18.34], [1.12, 1.773, 20.026], [4.48, 3.55, 18.134], [4.838, 1.752, 19.336], [8.138, 7.04, 19.989], [2.034, 10.291, 17.794], [1.168, 9.463, 22.264], [9.916, 8.351, 21.977], [6.413, 0.376, 21.781], [1.164, 0.334, 23.734], [4.668, 4.214, 22.264], [2.914, 5.622, 21.779], [2.588, 4.79, 17.995], [9.856, 7.329, 18.148], [6.418, 6.876, 23.365], [6.412, 5.625, 21.779], [6.383, 5.632, 19.654], [2.787, 2.266, 18.19], [3.023, 7.69, 18.466], [4.668, 0.334, 23.736], [7.728, 8.853, 16.337], [6.419, 8.349, 21.977], [4.502, 9.793, 20.048], [9.905, 5.626, 21.78], [8.928, 9.284, 14.766], [9.964, 0.592, 19.664], [9.917, 3.1, 21.977], [2.918, 1.627, 23.364], [1.103, 8.394, 18.387], [4.667, 5.583, 23.735], [0.562, 9.48, 15.21], [8.231, 4.497, 20.081], [1.233, 4.536, 20.199], [4.673, 3.097, 16.249], [3.517, 3.016, 13.465], [10.281, 1.951, 17.877], [1.645, 4.744, 13.913], [8.374, 3.472, 16.224], [0.581, 0.608, 16.482], [0.611, 3.373, 12.926], [7.686, 1.932, 15.285], [1.168, 3.357, 18.584], [10.032, 4.532, 18.238], [6.642, 7.094, 18.244], [6.708, 1.22, 16.869], [3.54, 6.612, 16.359], [3.582, 1.959, 15.13], [8.537, 9.176, 12.85], [8.163, 1.714, 19.456], [3.995, 5.398, 14.78], [5.958, 9.971, 16.118], [7.084, 0.314, 12.2], [1.153, 7.001, 19.89], [5.953, 4.15, 11.61], [9.943, 9.864, 17.968], [4.689, 5.739, 18.002]]}, "notes_on_the_results": {"known_limit": "Where our DFT code holds a lanthanide's 4f shell in the core, it uses pslibrary's PAW files with an added f projector. That projector was set by agreement with VASP, so a repeat in VASP isn't wholly independent. "}, "run_times": ["melt and quench of 2 cells with the learned potential PET-MAD, 64 runs (167 atoms): 2,134 to 5,450 s each on 4 vCPUs (AMD EPYC, Intel Xeon).", "r²SCAN relaxation in our DFT code, 127 runs (167 atoms): 148 to 1,973 s each on 16 vCPUs (AMD EPYC, Intel Xeon).", "HSE06 single point in our DFT code, 4 runs (167 atoms): 492 to 807 s each on 16 vCPUs (AMD EPYC)."]}